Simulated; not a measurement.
{"subject": "A step of wet etching: the Si–O bond of Si(OH)₂–O in the ring Si(OH)₂O(SiH₂O)₄, attacked in water by water, helped by H₃PO₄, with 3 further water molecules", "context": "The cluster is a free molecule that stands for one site of SiO₂, with no lattice to hold it. The etchant is met in hot phosphoric acid. Clusters and etchants are crossed systematically, so this needn't be a workable etch, and one step's rate isn't a film's etch rate.", "cluster_smiles": "O[Si:1]1(O)O[SiH2]O[SiH2]O[SiH2]O[SiH2][O:2]1", "etchant_smiles": "[OH2:3].OP(O)(O)=O", "numbered_atoms": "1 is the centre, 2 leaves it, and 3 or an atom like it attacks. Protons on N, O, S and halogens are free to move, so the names are of the starting forms.", "total_charge": 0, "method": {"search": "A learned potential (OrbMol-v2), with a correction for the solvent that we fitted to DFT, searched at random for the complexes, intermediates and saddles, with protons passing directly or by way of the other molecules. It kept only paths on which the named etchant breaks the named bond, though a water may bind the centre too, and which leave the cluster's other bonds whole. So an attack by another of the molecules, on another bond or on a capping group may be faster. Most of that search ran on a quicker network that we taught to copy the potential, which then refined the lowest. All structures are closed shells, so no path by way of radicals, or of the solid's own electrons and holes, was searched.", "structures_and_vibrations": "B3LYP-D4 in PySCF, in a C-PCM continuum of water with SMD's radii (but at least 2 Å for metals), then converged the lowest candidates, followed each saddle downhill to both its ends by relaxations in short steps, and gave the vibrations, by differences of its forces. Its basis is def2-SVP on H to F, and def2-TZVP on heavier atoms without the main groups' f functions, with diffuse functions on N, chalcogens and halogens. Every structure, vibration and energy here is from DFT or beyond. ", "energies": "Final energies are single points by PySCF, in the def2-TZVPD basis with density fitting, in SMD's continuum of water at 25 °C, with SMD18's radii for Br and I and at least 2 Å for each metal. Elements past Kr have def2's scalar-relativistic core potentials, and there is no other relativity, no spin–orbit coupling and no counterpoise correction. The second continuum is C-PCM, with 1.2 times the van der Waals radii (1.32 Å for H, and at least 2.4 Å for metals) and no surface tensions. The values in a vacuum are on the same structures. There most ions with two or more negative charges don't bind their last electrons, which only the basis holds in. CCSD(T) is a composite estimate of its basis limit in a vacuum, with ωB97M-V's solvation energy added: Hartree–Fock in quadruple zeta, MP2's correlation extrapolated from triple and quadruple zeta (both by PySCF), and Psi4's DLPNO-CCSD(T) less its local MP2 in triple zeta, with its normal cut-offs, but for a tight one on pairs and looser ones on triples. The bases are jun-cc-pV(n+d)Z for H, B to F and Al to Cl, cc-pwCVnZ for the d block, and aug-cc-pwCVnZ less its highest diffuse shell for the heavier p block, with core potentials from Cu on. The d block's outer cores and the heavier p block's d shells are correlated, and other cores are frozen. On 14 small reactions of ours, the local approximation was 0.014 eV (0.6% of their mean size) from canonical CCSD(T) on average, and at most 0.04 eV (3%), and bound every complex a little too weakly.", "charges_and_bond_orders": "Charges, Wiberg's bond orders (both in intrinsic atomic orbitals) and frontier levels are ωB97M-V's in SMD. Atoms are numbered by their lines in that point's own structure, and angles are in degrees.", "free_energies": "A free energy adds to each method's energy the zero-point and thermal terms of a rigid rotor and harmonic oscillator, with Grimme's free-rotor entropy for soft modes, at 1 mol/L. Each state is the lowest arrangement that was found for it, with no symmetry number or entropy of conformers, so values are for one bond. Changes of conformer and of hydrogen bonds, the moves of protons away from an intermediate's centre or within the reactants' and products' complexes, and a metal's uptake of water are all taken to be fast.", "barriers_and_rates": "The barrier is the largest rise in free energy along the path, from the separate reactants, their complex, or any intermediate that is reached before that rise's top. B3LYP-D4, with estimated thermal terms, judges which minima off the path are so reached. But where such a minimum seemed deep enough to raise the barrier, and its way in lay within about 30 kJ/mol of that top, ωB97M-V at 25 °C settles it for all methods. Every method's barrier is along the path that is lowest by ωB97M-V, which needn't be its own lowest. Rates are Eyring's, with no tunnelling or recrossing. The continuum is that of pure water at 25 °C at every temperature, which is a rough stand-in for a hot or concentrated bath, and its own entropy is counted in the energy. Bringing molecules together costs a gas's entropy here, so a barrier from the separate reactants probably grows too fast with temperature, by roughly 15 kJ/mol in 100 K, and these rates give no reliable activation energy."}, "known_errors": "These calculations missed their check against measurements, in every method. On 31 measured rates of molecules in water, ωB97M-V's barriers are 13 kJ/mol (17%) off on average, which is over a hundredfold in rate. It orders 49 of 53 clearly different pairs of molecules' rates rightly, but its differences are about as far off as the measured ones are large. Against 19 etch rates of Si, Ge and their compounds, each taken as one site's barrier, it's 27 kJ/mol (30%) off, and orders only 16 of 21 clear pairs rightly, so it doesn't predict selectivities. Its 22 activation energies are 30 kJ/mol (51%) too low on average. No molecule tested an oxidation, fluoride's attack on Si, or any bond of Si or Ge but Si–O, and nothing tested HfO₂, ZrO₂, a low-k film or any III–V compound but AlN. For Si–O bonds, ωB97M-V's barriers are 13 kJ/mol (19%) too high on average for four methylsiloxanes with H₃O⁺ and OH⁻, but 30 (30%) too low against six etch rates of silica. Water's own path also runs in such a bath, so a barrier above water's doesn't mean that this etchant slows the step. In our own tests, three new searches in place of the one, with an earlier and less thorough way of following them up, moved 102 barriers by 4 kJ/mol (6%) on average, 13 of them by over 10, and by at most 26. Converging and vibrating the structures again in a triple-zeta basis on every atom moved 21 smaller cases' barriers by 1.2 kJ/mol (1.4%) on average, and by at most 4. The forces leave out the grid's response. Adding it, on a finer grid, moved 34 structures' free energies by 0.3 kJ/mol on average (0.4% of a typical barrier), and by at most 3.", "separate_reactants": {"about": "The zero of every level is the cluster alone at 1 mol/L, and the etchant together with its waters at 1 mol/L, each in the continuum.", "cluster": {"centre": "Si2", "centre's_charge": 1.96, "centre's_neighbours": [{"atoms": "Si2–O12", "group": "O(Si), which leaves", "length_ang": 1.628, "bond_order": 0.71, "charge": -1.02, "hydrogen_bonds_accepted": 0}, {"atoms": "Si2–O1", "group": "OH", "length_ang": 1.634, "bond_order": 0.75, "charge": -0.91, "hydrogen_bonds_accepted": 0, "angle_from_the_leaving_atom": 110}, {"atoms": "Si2–O3", "group": "OH", "length_ang": 1.625, "bond_order": 0.77, "charge": -0.91, "hydrogen_bonds_accepted": 0, "angle_from_the_leaving_atom": 111}, {"atoms": "Si2–O4", "group": "O(Si)", "length_ang": 1.622, "bond_order": 0.71, "charge": -1.02, "hydrogen_bonds_accepted": 0, "angle_from_the_leaving_atom": 109}], "highest_filled_eV": -10.848, "lowest_empty_eV": 0.76}, "etchant_with_its_waters": {"molecules": "H₃PO₄ + 4 H₂O", "highest_filled_eV": -11.133}}, "mechanism": "associative: the centre takes a new group, and the bond breaks afterwards", "lowest_path_found": [{"point": "the reactants' complex", "molecules": "Si₅H₁₀O₇ + H₃PO₄ + 4 H₂O", "free_energy_at_25_C_kJ_per_mol": {"ωB97M-V": 9.8, "PBE0-D3(BJ)": 6.0, "r²SCAN-D4": 4.9, "LC-ωPBE-D3(BJ)": 7.6, "ωB97M-V in C-PCM": 15.0}, "energy_without_thermal_terms_by_ωB97M-V_kJ_per_mol": -53.1, "centre": "Si2", "centre's_charge": 1.94, "centre's_neighbours": [{"atoms": "Si2–O12", "group": "O(Si), which leaves", "length_ang": 1.63, "bond_order": 0.71, "charge": -1.02, "hydrogen_bonds_accepted": 0}, {"atoms": "Si2–O1", "group": "OH", "length_ang": 1.617, "bond_order": 0.81, "charge": -0.93, "hydrogen_bonds_accepted": 0, "angle_from_the_leaving_atom": 110}, {"atoms": "Si2–O3", "group": "OH", "length_ang": 1.643, "bond_order": 0.71, "charge": -0.89, "hydrogen_bonds_accepted": 1, "angle_from_the_leaving_atom": 109}, {"atoms": "Si2–O4", "group": "O(Si)", "length_ang": 1.623, "bond_order": 0.72, "charge": -1.01, "hydrogen_bonds_accepted": 0, "angle_from_the_leaving_atom": 110}], "imaginary_modes_counted_as_real_per_cm": ["70i", "12i"]}, {"point": "saddle 1", "what": "Between the two ends of its descents, Si2–O21 forms.", "unstable_mode_per_cm": "142i", "that_mode_mostly_changes": ["Si2–O21"], "free_energy_at_25_C_kJ_per_mol": {"ωB97M-V": 64.1, "PBE0-D3(BJ)": 60.9, "r²SCAN-D4": 55.8, "LC-ωPBE-D3(BJ)": 60.1, "ωB97M-V in C-PCM": 69.7}, "energy_without_thermal_terms_by_ωB97M-V_kJ_per_mol": -3.5, "centre": "Si2", "centre's_charge": 1.91, "centre's_neighbours": [{"atoms": "Si2–O12", "group": "O(Si), which leaves", "length_ang": 1.621, "bond_order": 0.7, "charge": -1.01, "hydrogen_bonds_accepted": 0}, {"atoms": "Si2–O1", "group": "OH", "length_ang": 1.661, "bond_order": 0.7, "charge": -0.85, "hydrogen_bonds_accepted": 1, "angle_from_the_leaving_atom": 115}, {"atoms": "Si2–O3", "group": "OH", "length_ang": 1.641, "bond_order": 0.76, "charge": -0.9, "hydrogen_bonds_accepted": 0, "angle_from_the_leaving_atom": 118}, {"atoms": "Si2–O4", "group": "O(Si)", "length_ang": 1.674, "bond_order": 0.65, "charge": -1.02, "hydrogen_bonds_accepted": 0, "angle_from_the_leaving_atom": 101}, {"atoms": "Si2–O21", "group": "OH₂", "length_ang": 2.35, "bond_order": 0.18, "charge": -0.74, "hydrogen_bonds_accepted": 0, "angle_from_the_leaving_atom": 80}]}, {"point": "intermediate 1", "what": "an adduct", "molecules": "Si₅H₁₂O₈ + H₃PO₄ + 3 H₂O", "free_energy_at_25_C_kJ_per_mol": {"ωB97M-V": 50.2, "PBE0-D3(BJ)": 49.2, "r²SCAN-D4": 44.9, "LC-ωPBE-D3(BJ)": 45.6, "ωB97M-V in C-PCM": 53.2}, "energy_without_thermal_terms_by_ωB97M-V_kJ_per_mol": -26.5, "centre": "Si2", "centre's_charge": 1.88, "centre's_neighbours": [{"atoms": "Si2–O12", "group": "O(Si), which leaves", "length_ang": 1.649, "bond_order": 0.66, "charge": -1.01, "hydrogen_bonds_accepted": 0}, {"atoms": "Si2–O1", "group": "OH", "length_ang": 1.69, "bond_order": 0.65, "charge": -0.85, "hydrogen_bonds_accepted": 1, "angle_from_the_leaving_atom": 118}, {"atoms": "Si2–O3", "group": "OH", "length_ang": 1.659, "bond_order": 0.73, "charge": -0.91, "hydrogen_bonds_accepted": 0, "angle_from_the_leaving_atom": 121}, {"atoms": "Si2–O4", "group": "O(Si)", "length_ang": 1.724, "bond_order": 0.59, "charge": -1.03, "hydrogen_bonds_accepted": 0, "angle_from_the_leaving_atom": 94}, {"atoms": "Si2–O21", "group": "OH₂", "length_ang": 1.924, "bond_order": 0.38, "charge": -0.71, "hydrogen_bonds_accepted": 0, "angle_from_the_leaving_atom": 86}]}, {"point": "saddle 2", "what": "Between the two ends of its descents, H34 moves from O21 to O12.", "unstable_mode_per_cm": "420i", "that_mode_mostly_changes": ["O21–H34", "O12–H34"], "free_energy_at_25_C_kJ_per_mol": {"ωB97M-V": 86.1, "PBE0-D3(BJ)": 82.4, "r²SCAN-D4": 74.7, "LC-ωPBE-D3(BJ)": 79.0, "ωB97M-V in C-PCM": 91.8}, "energy_without_thermal_terms_by_ωB97M-V_kJ_per_mol": 11.3, "note": "By ωB97M-V, with the thermal terms, it lies under a neighbouring minimum, and so is no barrier from that side.", "centre": "Si2", "centre's_charge": 1.88, "centre's_neighbours": [{"atoms": "Si2–O12", "group": "OH(Si), which leaves", "length_ang": 1.831, "bond_order": 0.45, "charge": -0.89, "hydrogen_bonds_accepted": 0}, {"atoms": "Si2–O1", "group": "OH", "length_ang": 1.652, "bond_order": 0.74, "charge": -0.9, "hydrogen_bonds_accepted": 0, "angle_from_the_leaving_atom": 88}, {"atoms": "Si2–O3", "group": "OH", "length_ang": 1.652, "bond_order": 0.73, "charge": -0.88, "hydrogen_bonds_accepted": 1, "angle_from_the_leaving_atom": 90}, {"atoms": "Si2–O4", "group": "O(Si)", "length_ang": 1.641, "bond_order": 0.67, "charge": -1.01, "hydrogen_bonds_accepted": 0, "angle_from_the_leaving_atom": 89}, {"atoms": "Si2–O19", "group": "OH₂", "length_ang": 1.884, "bond_order": 0.43, "charge": -0.72, "hydrogen_bonds_accepted": 0, "angle_from_the_leaving_atom": 177}], "other_changing_bonds": [{"atoms": "O12–H34", "length_ang": 1.167, "bond_order": 0.45}, {"atoms": "O21–H34", "length_ang": 1.253, "bond_order": 0.38}]}, {"point": "intermediate 2", "what": "an adduct", "molecules": "Si₅H₁₃O₈⁺ + H₂PO₄⁻ + 3 H₂O", "free_energy_at_25_C_kJ_per_mol": {"ωB97M-V": 86.2, "PBE0-D3(BJ)": 84.6, "r²SCAN-D4": 78.3, "LC-ωPBE-D3(BJ)": 80.1, "ωB97M-V in C-PCM": 90.5}, "energy_without_thermal_terms_by_ωB97M-V_kJ_per_mol": 8.2, "centre": "Si2", "centre's_charge": 1.88, "centre's_neighbours": [{"atoms": "Si2–O12", "group": "OH(Si), which leaves", "length_ang": 1.871, "bond_order": 0.41, "charge": -0.84, "hydrogen_bonds_accepted": 0}, {"atoms": "Si2–O1", "group": "OH", "length_ang": 1.649, "bond_order": 0.75, "charge": -0.9, "hydrogen_bonds_accepted": 0, "angle_from_the_leaving_atom": 87}, {"atoms": "Si2–O3", "group": "OH", "length_ang": 1.648, "bond_order": 0.74, "charge": -0.88, "hydrogen_bonds_accepted": 1, "angle_from_the_leaving_atom": 89}, {"atoms": "Si2–O4", "group": "O(Si)", "length_ang": 1.638, "bond_order": 0.67, "charge": -1.01, "hydrogen_bonds_accepted": 0, "angle_from_the_leaving_atom": 88}, {"atoms": "Si2–O19", "group": "OH₂", "length_ang": 1.859, "bond_order": 0.45, "charge": -0.72, "hydrogen_bonds_accepted": 0, "angle_from_the_leaving_atom": 177}]}, {"point": "saddle 3", "what": "Between the two ends of its descents, Si2–O12 breaks and H38 moves from O19 to O18.", "unstable_mode_per_cm": "498i", "that_mode_mostly_changes": ["O18–H38", "O19–H38"], "free_energy_at_25_C_kJ_per_mol": {"ωB97M-V": 88.8, "PBE0-D3(BJ)": 86.9, "r²SCAN-D4": 82.2, "LC-ωPBE-D3(BJ)": 83.3, "ωB97M-V in C-PCM": 99.9}, "energy_without_thermal_terms_by_ωB97M-V_kJ_per_mol": 19.3, "centre": "Si2", "centre's_charge": 1.89, "centre's_neighbours": [{"atoms": "Si2–O12", "group": "OH(Si), which leaves", "length_ang": 1.969, "bond_order": 0.35, "charge": -0.85, "hydrogen_bonds_accepted": 0}, {"atoms": "Si2–O1", "group": "OH", "length_ang": 1.647, "bond_order": 0.76, "charge": -0.9, "hydrogen_bonds_accepted": 0, "angle_from_the_leaving_atom": 88}, {"atoms": "Si2–O3", "group": "OH", "length_ang": 1.659, "bond_order": 0.71, "charge": -0.87, "hydrogen_bonds_accepted": 1, "angle_from_the_leaving_atom": 86}, {"atoms": "Si2–O4", "group": "O(Si)", "length_ang": 1.64, "bond_order": 0.67, "charge": -1.01, "hydrogen_bonds_accepted": 0, "angle_from_the_leaving_atom": 85}, {"atoms": "Si2–O19", "group": "OH₂", "length_ang": 1.773, "bond_order": 0.52, "charge": -0.77, "hydrogen_bonds_accepted": 0, "angle_from_the_leaving_atom": 178}], "other_changing_bonds": [{"atoms": "O18–H38", "length_ang": 1.249, "bond_order": 0.38}, {"atoms": "O19–H38", "length_ang": 1.165, "bond_order": 0.45}], "other_imaginary_modes_counted_as_real_per_cm": ["16i"]}, {"point": "the products' complex", "molecules": "Si₅H₁₂O₈ + H₃PO₄ + 3 H₂O", "free_energy_at_25_C_kJ_per_mol": {"ωB97M-V": 33.2, "PBE0-D3(BJ)": 25.3, "r²SCAN-D4": 23.3, "LC-ωPBE-D3(BJ)": 30.8, "ωB97M-V in C-PCM": 31.4}, "energy_without_thermal_terms_by_ωB97M-V_kJ_per_mol": -36.8, "centre": "Si2", "centre's_charge": 1.95, "centre's_neighbours": [{"atoms": "Si2–O12", "group": "OH(Si), which leaves", "length_ang": 3.522, "bond_order": 0, "charge": -0.9, "hydrogen_bonds_accepted": 1}, {"atoms": "Si2–O1", "group": "OH", "length_ang": 1.641, "bond_order": 0.71, "charge": -0.88, "hydrogen_bonds_accepted": 1}, {"atoms": "Si2–O3", "group": "OH", "length_ang": 1.631, "bond_order": 0.77, "charge": -0.91, "hydrogen_bonds_accepted": 0}, {"atoms": "Si2–O4", "group": "O(Si)", "length_ang": 1.624, "bond_order": 0.71, "charge": -1.01, "hydrogen_bonds_accepted": 0}, {"atoms": "Si2–O21", "group": "OH", "length_ang": 1.627, "bond_order": 0.76, "charge": -0.91, "hydrogen_bonds_accepted": 1}]}], "barrier": {"at_25_C_kJ_per_mol": {"ωB97M-V": 88.8, "PBE0-D3(BJ)": 86.9, "r²SCAN-D4": 82.2, "LC-ωPBE-D3(BJ)": 83.3, "ωB97M-V in C-PCM": 99.9}, "range_over_the_methods_kJ_per_mol": 17.7, "that_range_as_percent_of_ωB97M-V's_barrier": 20, "by_ωB97M-V_it_runs": "from the separate reactants to saddle 3", "its_parts_by_ωB97M-V_kJ_per_mol": {"energy_in_a_vacuum": 50.0, "the_continuum": -30.7, "zero_point_energy": 5.0, "thermal_enthalpy": -3.7, "minus_T_times_entropy": 68.2}, "the_same_rise_by_the_structures'_B3LYP-D4_kJ_per_mol": 81.1}, "rates": [{"celsius": 25, "barrier_by_ωB97M-V_kJ_per_mol": 88.8, "log10_of_the_rate_per_second_with_1_mol_per_L_of_etchant": {"ωB97M-V": -2.8, "PBE0-D3(BJ)": -2.4, "r²SCAN-D4": -1.6, "LC-ωPBE-D3(BJ)": -1.8, "ωB97M-V in C-PCM": -4.7}, "log10_of_the_dilute_rate_constant_from_the_separate_reactants_by_ωB97M-V_L_per_mol_s": -2.8}, {"celsius": 80, "barrier_by_ωB97M-V_kJ_per_mol": 101.3, "log10_of_the_rate_per_second_with_1_mol_per_L_of_etchant": {"ωB97M-V": -2.1, "PBE0-D3(BJ)": -1.8, "r²SCAN-D4": -1.1, "LC-ωPBE-D3(BJ)": -1.3, "ωB97M-V in C-PCM": -3.7}}, {"celsius": 160, "barrier_by_ωB97M-V_kJ_per_mol": 119.3, "log10_of_the_rate_per_second_with_1_mol_per_L_of_etchant": {"ωB97M-V": -1.4, "PBE0-D3(BJ)": -1.2, "r²SCAN-D4": -0.6, "LC-ωPBE-D3(BJ)": -0.8, "ωB97M-V in C-PCM": -2.8}}], "another_path": {"mechanism": "associative: the centre takes a new group, and the bond breaks afterwards", "points": ["the reactants' complex", "saddle 1", "intermediate 1", {"point": "saddle 4", "what": "Between the two ends of its descents, H32 moves from O21 to O18.", "unstable_mode_per_cm": "481i", "that_mode_mostly_changes": ["O21–H32", "O18–H32"], "free_energy_at_25_C_kJ_per_mol": {"ωB97M-V": 77.8, "PBE0-D3(BJ)": 67.4, "r²SCAN-D4": 60.4, "LC-ωPBE-D3(BJ)": 69.4, "ωB97M-V in C-PCM": 87.0}, "energy_without_thermal_terms_by_ωB97M-V_kJ_per_mol": 2.9, "note": "By ωB97M-V, with the thermal terms, it lies under a neighbouring minimum, and so is no barrier from that side.", "centre": "Si2", "centre's_charge": 1.87, "centre's_neighbours": [{"atoms": "Si2–O12", "group": "O(Si), which leaves", "length_ang": 1.661, "bond_order": 0.65, "charge": -1.01, "hydrogen_bonds_accepted": 0}, {"atoms": "Si2–O1", "group": "OH", "length_ang": 1.696, "bond_order": 0.65, "charge": -0.84, "hydrogen_bonds_accepted": 1, "angle_from_the_leaving_atom": 119}, {"atoms": "Si2–O3", "group": "OH", "length_ang": 1.666, "bond_order": 0.73, "charge": -0.91, "hydrogen_bonds_accepted": 0, "angle_from_the_leaving_atom": 119}, {"atoms": "Si2–O4", "group": "O(Si)", "length_ang": 1.742, "bond_order": 0.58, "charge": -1.03, "hydrogen_bonds_accepted": 0, "angle_from_the_leaving_atom": 93}, {"atoms": "Si2–O21", "group": "OH", "length_ang": 1.86, "bond_order": 0.44, "charge": -0.76, "hydrogen_bonds_accepted": 2, "angle_from_the_leaving_atom": 91}], "other_changing_bonds": [{"atoms": "O18–H32", "length_ang": 1.151, "bond_order": 0.47}, {"atoms": "O21–H32", "length_ang": 1.269, "bond_order": 0.36}]}, {"point": "intermediate 3", "what": "an adduct", "molecules": "Si₅H₁₁O₈⁻ + H₃PO₄ + H₃O⁺ + 2 H₂O", "free_energy_at_25_C_kJ_per_mol": {"ωB97M-V": 81.5, "PBE0-D3(BJ)": 71.9, "r²SCAN-D4": 65.8, "LC-ωPBE-D3(BJ)": 73.9, "ωB97M-V in C-PCM": 89.3}, "energy_without_thermal_terms_by_ωB97M-V_kJ_per_mol": 0.9, "centre": "Si2", "centre's_charge": 1.86, "centre's_neighbours": [{"atoms": "Si2–O12", "group": "O(Si), which leaves", "length_ang": 1.668, "bond_order": 0.64, "charge": -1.01, "hydrogen_bonds_accepted": 0}, {"atoms": "Si2–O1", "group": "OH", "length_ang": 1.704, "bond_order": 0.63, "charge": -0.83, "hydrogen_bonds_accepted": 1, "angle_from_the_leaving_atom": 119}, {"atoms": "Si2–O3", "group": "OH", "length_ang": 1.671, "bond_order": 0.72, "charge": -0.91, "hydrogen_bonds_accepted": 0, "angle_from_the_leaving_atom": 118}, {"atoms": "Si2–O4", "group": "O(Si)", "length_ang": 1.755, "bond_order": 0.56, "charge": -1.03, "hydrogen_bonds_accepted": 0, "angle_from_the_leaving_atom": 92}, {"atoms": "Si2–O21", "group": "OH", "length_ang": 1.817, "bond_order": 0.48, "charge": -0.8, "hydrogen_bonds_accepted": 2, "angle_from_the_leaving_atom": 92}]}, {"point": "saddle 5", "what": "Between the two ends of its descents, Si2–O12 breaks and H36 moves from O17 to O12.", "unstable_mode_per_cm": "530i", "that_mode_mostly_changes": ["O12–H36", "O17–H36"], "free_energy_at_25_C_kJ_per_mol": {"ωB97M-V": 91.1, "PBE0-D3(BJ)": 82.4, "r²SCAN-D4": 76.5, "LC-ωPBE-D3(BJ)": 83.5, "ωB97M-V in C-PCM": 96.6}, "energy_without_thermal_terms_by_ωB97M-V_kJ_per_mol": 19.1, "centre": "Si2", "centre's_charge": 1.87, "centre's_neighbours": [{"atoms": "Si2–O12", "group": "O(Si), which leaves", "length_ang": 1.861, "bond_order": 0.43, "charge": -0.93, "hydrogen_bonds_accepted": 1}, {"atoms": "Si2–O1", "group": "OH", "length_ang": 1.732, "bond_order": 0.62, "charge": -0.95, "hydrogen_bonds_accepted": 0, "angle_from_the_leaving_atom": 176}, {"atoms": "Si2–O3", "group": "OH", "length_ang": 1.685, "bond_order": 0.68, "charge": -0.87, "hydrogen_bonds_accepted": 1, "angle_from_the_leaving_atom": 86}, {"atoms": "Si2–O4", "group": "O(Si)", "length_ang": 1.672, "bond_order": 0.64, "charge": -1.01, "hydrogen_bonds_accepted": 0, "angle_from_the_leaving_atom": 88}, {"atoms": "Si2–O21", "group": "OH", "length_ang": 1.689, "bond_order": 0.65, "charge": -0.85, "hydrogen_bonds_accepted": 1, "angle_from_the_leaving_atom": 86}], "other_changing_bonds": [{"atoms": "O12–H36", "length_ang": 1.254, "bond_order": 0.36}, {"atoms": "O17–H36", "length_ang": 1.157, "bond_order": 0.46}]}, "the products' complex"], "barrier_at_25_C_kJ_per_mol": {"ωB97M-V": 91.1, "PBE0-D3(BJ)": 82.4, "r²SCAN-D4": 76.5, "LC-ωPBE-D3(BJ)": 83.5, "ωB97M-V in C-PCM": 96.6}}, "a_third_path": {"mechanism": "associative: the centre takes a new group, and the bond breaks afterwards", "points": ["the reactants' complex", "saddle 1", "intermediate 1", "saddle 4", "intermediate 3", {"point": "saddle 6", "what": "Between the two ends of its descents, H36 moves from O17 to O12.", "unstable_mode_per_cm": "388i", "that_mode_mostly_changes": ["O12–H36", "O17–H36"], "free_energy_at_25_C_kJ_per_mol": {"ωB97M-V": 94.8, "PBE0-D3(BJ)": 88.3, "r²SCAN-D4": 83.0, "LC-ωPBE-D3(BJ)": 87.0, "ωB97M-V in C-PCM": 100.3}, "energy_without_thermal_terms_by_ωB97M-V_kJ_per_mol": 21.6, "centre": "Si2", "centre's_charge": 1.87, "centre's_neighbours": [{"atoms": "Si2–O12", "group": "O(Si), which leaves", "length_ang": 1.84, "bond_order": 0.44, "charge": -0.93, "hydrogen_bonds_accepted": 1}, {"atoms": "Si2–O1", "group": "OH", "length_ang": 1.727, "bond_order": 0.63, "charge": -0.95, "hydrogen_bonds_accepted": 0, "angle_from_the_leaving_atom": 176}, {"atoms": "Si2–O3", "group": "OH", "length_ang": 1.675, "bond_order": 0.7, "charge": -0.89, "hydrogen_bonds_accepted": 0, "angle_from_the_leaving_atom": 85}, {"atoms": "Si2–O4", "group": "O(Si)", "length_ang": 1.703, "bond_order": 0.59, "charge": -1.0, "hydrogen_bonds_accepted": 1, "angle_from_the_leaving_atom": 88}, {"atoms": "Si2–O21", "group": "OH", "length_ang": 1.687, "bond_order": 0.66, "charge": -0.84, "hydrogen_bonds_accepted": 1, "angle_from_the_leaving_atom": 86}], "other_changing_bonds": [{"atoms": "O12–H36", "length_ang": 1.265, "bond_order": 0.35}, {"atoms": "O17–H36", "length_ang": 1.142, "bond_order": 0.48}]}, {"point": "intermediate 4", "what": "an adduct", "molecules": "Si₅H₁₂O₈ + H₂PO₄⁻ + H₃O⁺ + 2 H₂O", "free_energy_at_25_C_kJ_per_mol": {"ωB97M-V": 90.5, "PBE0-D3(BJ)": 85.4, "r²SCAN-D4": 82.1, "LC-ωPBE-D3(BJ)": 83.5, "ωB97M-V in C-PCM": 97.3}, "energy_without_thermal_terms_by_ωB97M-V_kJ_per_mol": 12.7, "centre": "Si2", "centre's_charge": 1.89, "centre's_neighbours": [{"atoms": "Si2–O12", "group": "OH(Si), which leaves", "length_ang": 1.952, "bond_order": 0.34, "charge": -0.85, "hydrogen_bonds_accepted": 0}, {"atoms": "Si2–O1", "group": "OH", "length_ang": 1.703, "bond_order": 0.66, "charge": -0.94, "hydrogen_bonds_accepted": 0, "angle_from_the_leaving_atom": 175}, {"atoms": "Si2–O3", "group": "OH", "length_ang": 1.662, "bond_order": 0.71, "charge": -0.89, "hydrogen_bonds_accepted": 0, "angle_from_the_leaving_atom": 81}, {"atoms": "Si2–O4", "group": "O(Si)", "length_ang": 1.683, "bond_order": 0.62, "charge": -1.0, "hydrogen_bonds_accepted": 1, "angle_from_the_leaving_atom": 86}, {"atoms": "Si2–O21", "group": "OH", "length_ang": 1.677, "bond_order": 0.68, "charge": -0.85, "hydrogen_bonds_accepted": 1, "angle_from_the_leaving_atom": 84}], "imaginary_modes_counted_as_real_per_cm": ["9i"]}, {"point": "saddle 7", "what": "Between the two ends of its descents, Si2–O12 breaks.", "unstable_mode_per_cm": "116i", "that_mode_mostly_changes": ["Si2–O12"], "free_energy_at_25_C_kJ_per_mol": {"ωB97M-V": 92.2, "PBE0-D3(BJ)": 89.8, "r²SCAN-D4": 85.1, "LC-ωPBE-D3(BJ)": 89.5, "ωB97M-V in C-PCM": 99.2}, "energy_without_thermal_terms_by_ωB97M-V_kJ_per_mol": 15.3, "centre": "Si2", "centre's_charge": 1.91, "centre's_neighbours": [{"atoms": "Si2–O12", "group": "OH(Si), which leaves", "length_ang": 2.265, "bond_order": 0.2, "charge": -0.87, "hydrogen_bonds_accepted": 0}, {"atoms": "Si2–O1", "group": "OH", "length_ang": 1.673, "bond_order": 0.7, "charge": -0.93, "hydrogen_bonds_accepted": 0, "angle_from_the_leaving_atom": 175}, {"atoms": "Si2–O3", "group": "OH", "length_ang": 1.645, "bond_order": 0.74, "charge": -0.89, "hydrogen_bonds_accepted": 0, "angle_from_the_leaving_atom": 77}, {"atoms": "Si2–O4", "group": "O(Si)", "length_ang": 1.657, "bond_order": 0.66, "charge": -1.0, "hydrogen_bonds_accepted": 1, "angle_from_the_leaving_atom": 81}, {"atoms": "Si2–O21", "group": "OH", "length_ang": 1.66, "bond_order": 0.7, "charge": -0.85, "hydrogen_bonds_accepted": 1, "angle_from_the_leaving_atom": 80}]}, "the products' complex"], "barrier_at_25_C_kJ_per_mol": {"ωB97M-V": 94.8, "PBE0-D3(BJ)": 89.8, "r²SCAN-D4": 85.1, "LC-ωPBE-D3(BJ)": 89.5, "ωB97M-V in C-PCM": 100.3}}, "net_reaction": {"about": "That bond's reaction with the neutral reagent, between separate molecules in the continuum with no explicit water, each at 1 mol/L but for water, which is pure. Against eight measured equilibria, ωB97M-V's net reactions are 28 kJ/mol (109%) too favourable for the four in which HF replaces a borate's OH, and 6 (47%) off on average for the rest.", "smiles": "O + O[Si]1(O)O[SiH2]O[SiH2]O[SiH2]O[SiH2]O1 >> O[SiH2]O[SiH2]O[SiH2]O[SiH2]O[Si](O)(O)O", "free_energy_at_25_C_kJ_per_mol": {"ωB97M-V": 24.7, "PBE0-D3(BJ)": 22.2, "r²SCAN-D4": 21.4, "LC-ωPBE-D3(BJ)": 25.4, "CCSD(T)": 28.8, "ωB97M-V in C-PCM": 24.4}, "energy_without_thermal_terms_by_ωB97M-V_kJ_per_mol": -6.2}, "other_saddles_or_held_points": {"about": "These are the structures' own B3LYP-D4 energies, with no thermal terms, above the reactants' complex. None is on the paths above.", "list": [{"between": ["the reactants' complex", "intermediate 3"], "is_a_saddle": true, "energy_kJ_per_mol": 64.4, "changing_bonds_ang": ["Si–O 1.90", "O–H 1.17", "O–H 1.26"]}, {"between": ["intermediate 4", "intermediate 1"], "is_a_saddle": true, "energy_kJ_per_mol": 83.1, "changing_bonds_ang": ["O–H 1.05", "O–H 1.17", "O–H 1.45", "O–H 1.25"]}]}, "starts_in_the_search": 8833, "series": ["Si(OH)₂ in a ring of O and SiH₂, in which what changes is the ring's size", "Si(OH)₂–O in the ring Si(OH)₂O(SiH₂O)₄ with each etchant"], "structures_ang": {"the separate cluster": ["O -0.365 1.023 1.931", "Si 0.872 1.494 0.974", "O 1.691 2.681 1.723", "O 1.939 0.295 0.734", "Si 2.271 -1.304 0.605", "O 0.891 -2.122 0.268", "Si -0.700 -2.386 0.527", "O -1.535 -1.003 0.171", "Si -2.364 -0.320 -1.086", "O -1.320 0.528 -2.017", "Si -0.085 1.610 -2.015", "O 0.297 1.988 -0.466", "H -1.011 0.399 1.554", "H 1.243 3.515 1.929", "H 3.207 -1.499 -0.515", "H 2.822 -1.783 1.888", "H -1.144 -3.466 -0.373", "H -0.935 -2.683 1.951", "H -3.366 0.586 -0.496", "H -2.961 -1.382 -1.917", "H -0.524 2.843 -2.692", "H 1.077 0.986 -2.677"], "the reactants' complex": ["O -3.070 2.039 0.647", "Si -2.019 1.108 -0.155", "O -0.495 1.723 -0.137", "O -2.455 1.016 -1.716", "Si -2.007 0.613 -3.240", "O -0.381 0.446 -3.303", "Si 0.967 -0.431 -3.603", "O 0.872 -1.898 -2.896", "Si 0.355 -2.917 -1.730", "O -1.017 -2.340 -1.054", "Si -1.983 -1.999 0.218", "O -1.987 -0.386 0.495", "O -0.518 0.728 3.657", "O 1.350 -0.151 -0.254", "P 1.981 -0.372 1.173", "O 3.196 -1.312 0.920", "O 2.607 1.010 1.620", "O 1.042 -0.933 2.179", "O 4.491 -0.973 -1.288", "O 0.579 2.649 2.124", "O -3.120 1.500 3.246", "H -3.152 1.870 1.631", "H -0.167 2.184 0.683", "H -2.657 -0.663 -3.601", "H -2.409 1.712 -4.138", "H 2.125 0.315 -3.075", "H 1.088 -0.648 -5.059", "H 1.399 -3.090 -0.704", "H 0.040 -4.203 -2.387", "H -1.490 -2.670 1.435", "H -3.353 -2.429 -0.129", "H 0.007 0.058 3.147", "H -0.250 0.626 4.583", "H 0.654 0.572 -0.286", "H 3.725 -1.156 0.061", "H 1.926 1.714 1.841", "H 3.973 -0.400 -1.877", "H 5.336 -0.509 -1.169", "H 0.631 3.565 2.435", "H 0.127 2.117 2.831", "H -3.726 0.771 3.449", "H -2.216 1.143 3.425"], "saddle 1": ["O -1.282 2.235 -1.369", "Si -2.581 1.208 -1.233", "O -4.028 1.900 -0.888", "O -2.775 0.778 -2.840", "Si -2.435 -0.570 -3.698", "O -0.852 -0.979 -3.532", "Si 0.675 -0.668 -3.057", "O 0.895 -1.180 -1.494", "Si 0.559 -2.541 -0.606", "O -0.862 -2.362 0.168", "Si -2.244 -1.521 0.421", "O -2.253 -0.234 -0.570", "O 3.345 -1.499 2.879", "O 0.826 2.793 0.124", "P 1.330 1.589 1.023", "O 2.215 0.640 0.095", "O 2.301 2.190 2.018", "O 0.149 0.827 1.562", "O 0.680 -1.317 3.116", "O 4.160 0.899 2.915", "O -2.280 1.835 1.012", "H -1.017 2.410 -2.286", "H -4.646 1.916 -1.635", "H -3.234 -1.717 -3.220", "H -2.701 -0.279 -5.120", "H 0.950 0.780 -3.057", "H 1.589 -1.423 -3.935", "H 1.636 -2.688 0.385", "H 0.470 -3.692 -1.528", "H -2.301 -1.106 1.833", "H -3.380 -2.399 0.074", "H 3.684 -2.031 3.615", "H 2.353 -1.468 2.999", "H 0.012 2.586 -0.421", "H 1.703 0.027 -0.483", "H 3.865 -0.099 2.913", "H 0.418 -1.080 4.018", "H 0.446 -0.527 2.563", "H 3.324 1.490 2.491", "H 4.924 0.979 2.317", "H -2.249 2.796 1.136", "H -1.388 1.502 1.294"], "intermediate 1": ["O -0.608 1.635 -1.621", "Si -2.029 0.802 -1.241", "O -3.468 1.628 -1.229", "O -2.204 0.171 -2.836", "Si -1.936 -1.318 -3.428", "O -0.385 -1.813 -3.157", "Si 1.162 -1.544 -2.743", "O 1.363 -1.760 -1.105", "Si 0.963 -2.931 0.003", "O -0.562 -2.721 0.527", "Si -1.925 -1.814 0.623", "O -1.890 -0.680 -0.533", "O -1.122 4.096 0.603", "O 1.311 2.391 -0.094", "P 1.677 1.252 0.917", "O 2.662 0.240 0.208", "O 2.553 1.987 1.965", "O 0.466 0.546 1.445", "O 0.940 -1.039 3.639", "O 3.043 0.625 4.050", "O -1.797 1.534 0.523", "H -0.359 1.577 -2.556", "H -3.960 1.539 -2.058", "H -2.819 -2.335 -2.819", "H -2.139 -1.267 -4.892", "H 1.563 -0.153 -3.017", "H 2.006 -2.529 -3.446", "H 1.902 -2.783 1.128", "H 1.063 -4.250 -0.653", "H -2.002 -1.211 1.968", "H -3.069 -2.717 0.382", "H -0.991 1.148 0.974", "H -0.164 3.929 0.556", "H 0.564 2.130 -0.740", "H 2.211 -0.471 -0.317", "H 2.796 1.440 2.815", "H 0.688 -0.556 2.816", "H 1.197 -1.924 3.341", "H 3.885 0.148 3.990", "H 2.334 -0.072 3.991", "H -1.665 2.526 0.568", "H -1.258 4.544 1.453"], "saddle 2": ["O 0.065 -1.040 -2.981", "Si -0.090 -0.664 -1.380", "O 0.272 0.856 -0.842", "O -0.661 -1.747 -0.287", "Si -0.589 -3.032 0.707", "O -0.917 -2.539 2.234", "Si -0.882 -1.377 3.374", "O -0.855 0.124 2.667", "Si -1.947 1.137 1.937", "O -2.759 0.332 0.779", "Si -3.102 -0.307 -0.681", "O -1.808 -0.133 -1.722", "O 3.577 0.313 -1.839", "O 2.220 -0.978 1.420", "P 2.617 0.453 1.681", "O 1.736 1.045 2.875", "O 4.093 0.563 2.283", "O 2.584 1.368 0.484", "O 1.656 -1.295 -1.058", "O -0.527 3.135 -2.088", "O -2.059 1.528 -3.460", "H 0.908 -1.424 -3.260", "H 1.144 1.039 -0.411", "H 0.749 -3.654 0.668", "H -1.641 -3.992 0.319", "H 0.345 -1.487 4.180", "H -2.109 -1.495 4.187", "H -2.929 1.568 2.950", "H -1.177 2.260 1.380", "H -4.194 0.466 -1.303", "H -3.456 -1.724 -0.517", "H 3.353 0.839 -1.032", "H 3.366 0.889 -2.590", "H -1.935 0.627 -2.597", "H 0.784 0.794 2.814", "H 4.259 -0.011 3.050", "H 2.389 -0.767 -1.505", "H 1.904 -1.265 -0.064", "H -0.228 2.362 -1.544", "H -1.025 3.703 -1.479", "H -1.629 1.259 -4.288", "H -1.500 2.271 -3.064"], "intermediate 2": ["O 0.116 -1.096 -2.997", "Si -0.029 -0.714 -1.399", "O 0.297 0.814 -0.877", "O -0.657 -1.770 -0.315", "Si -0.605 -3.027 0.718", "O -0.941 -2.488 2.226", "Si -0.891 -1.309 3.349", "O -0.848 0.180 2.617", "Si -1.929 1.188 1.866", "O -2.726 0.371 0.704", "Si -3.091 -0.301 -0.730", "O -1.781 -0.175 -1.778", "O 3.623 0.211 -1.846", "O 2.227 -0.973 1.414", "P 2.632 0.462 1.647", "O 1.752 1.082 2.826", "O 4.108 0.575 2.249", "O 2.607 1.349 0.430", "O 1.684 -1.342 -1.046", "O -0.776 3.164 -1.742", "O -2.028 1.597 -3.506", "H 0.957 -1.483 -3.278", "H 1.169 1.017 -0.450", "H 0.729 -3.658 0.706", "H -1.662 -3.986 0.346", "H 0.334 -1.419 4.157", "H -2.120 -1.400 4.162", "H -2.927 1.625 2.862", "H -1.157 2.308 1.309", "H -4.160 0.473 -1.385", "H -3.449 -1.713 -0.543", "H 3.395 0.775 -1.066", "H 3.437 0.757 -2.625", "H -1.879 0.535 -2.565", "H 0.798 0.839 2.763", "H 4.271 0.013 3.026", "H 2.432 -0.834 -1.501", "H 1.925 -1.289 -0.047", "H -0.396 2.342 -1.343", "H -1.381 3.515 -1.071", "H -1.468 1.456 -4.287", "H -1.595 2.327 -2.982"], "saddle 3": ["O 0.037 -0.732 -2.903", "Si -0.105 -0.584 -1.269", "O 0.052 0.914 -0.574", "O -0.688 -1.791 -0.324", "Si -0.484 -3.112 0.610", "O -0.504 -2.672 2.187", "Si -0.399 -1.516 3.331", "O -0.604 -0.018 2.644", "Si -1.922 0.882 2.187", "O -2.780 0.072 1.062", "Si -3.211 -0.441 -0.422", "O -1.998 -0.110 -1.533", "O -0.729 3.316 -1.645", "O 3.555 -0.088 3.173", "P 3.009 0.018 1.798", "O 1.787 1.066 1.698", "O 4.079 0.703 0.850", "O 2.512 -1.292 1.176", "O 1.581 -1.082 -1.039", "O 3.534 0.605 -1.799", "O -2.365 1.805 -3.136", "H -0.748 -0.565 -3.442", "H 0.826 1.054 0.004", "H 0.801 -3.771 0.306", "H -1.626 -4.016 0.381", "H 0.935 -1.526 3.948", "H -1.483 -1.733 4.310", "H -2.794 1.052 3.365", "H -1.414 2.160 1.668", "H -4.375 0.334 -0.893", "H -3.481 -1.884 -0.384", "H 0.033 3.699 -2.106", "H -0.390 2.491 -1.223", "H -2.186 0.675 -2.196", "H 0.963 0.743 2.134", "H 3.876 0.694 -0.126", "H 2.257 -0.517 -1.493", "H 2.011 -1.213 0.035", "H 3.260 1.448 -2.197", "H 4.274 0.289 -2.342", "H -1.817 2.508 -2.690", "H -3.278 2.133 -3.131"], "the products' complex": ["O -2.063 0.493 -0.519", "Si -1.366 1.581 -1.530", "O -2.495 2.508 -2.256", "O -0.489 0.698 -2.572", "Si -0.044 -0.747 -3.194", "O 0.810 -1.591 -2.086", "Si 1.308 -2.956 -1.349", "O 2.227 -2.542 -0.030", "Si 3.733 -1.874 0.178", "O 3.803 -0.442 -0.594", "Si 3.162 0.971 -1.124", "O 1.888 1.417 -0.193", "O -0.411 2.616 2.155", "O -0.827 -1.418 0.696", "P -0.019 -1.072 1.993", "O 0.763 -2.405 2.308", "O 0.863 0.124 1.827", "O -0.981 -0.973 3.210", "O -4.157 0.969 1.051", "O -2.407 1.109 3.227", "O -0.398 2.646 -0.770", "H -2.858 0.726 0.036", "H -3.275 2.087 -2.647", "H 0.814 -0.480 -4.363", "H -1.252 -1.518 -3.557", "H 0.171 -3.750 -0.860", "H 2.169 -3.716 -2.278", "H 3.906 -1.694 1.630", "H 4.745 -2.767 -0.415", "H 4.212 2.007 -1.031", "H 2.719 0.808 -2.524", "H 0.132 1.800 2.101", "H -0.587 2.825 1.217", "H -1.287 -0.652 0.219", "H 1.364 -2.656 1.567", "H 1.530 0.848 0.550", "H -4.812 0.254 1.005", "H -4.657 1.786 0.887", "H -1.764 1.771 2.861", "H -1.594 -0.121 3.233", "H 0.520 2.305 -0.591", "H -3.097 1.027 2.531"], "saddle 4": ["O -0.570 1.383 -0.467", "Si -1.941 0.435 -0.156", "O -3.256 1.028 0.677", "O -2.605 0.804 -1.723", "Si -2.614 -0.065 -3.093", "O -1.093 -0.536 -3.529", "Si 0.527 -0.541 -3.418", "O 1.024 -1.675 -2.308", "Si 0.687 -3.275 -2.018", "O -0.408 -3.396 -0.819", "Si -1.724 -2.754 -0.075", "O -1.868 -1.193 -0.478", "O 1.640 3.020 2.456", "O 1.824 1.283 0.421", "P 2.284 -0.170 0.884", "O 2.843 -0.907 -0.404", "O 3.396 -0.064 1.865", "O 1.023 -0.919 1.347", "O 3.116 1.607 3.959", "O -0.761 2.442 2.974", "O -1.131 0.171 1.498", "H -0.607 1.837 -1.321", "H -3.979 1.297 0.093", "H -3.426 -1.296 -2.985", "H -3.135 0.796 -4.177", "H 1.044 0.752 -2.936", "H 1.077 -0.911 -4.736", "H 1.937 -3.914 -1.573", "H 0.150 -3.869 -3.259", "H -1.543 -2.922 1.382", "H -2.918 -3.484 -0.549", "H 0.005 -0.391 1.446", "H 0.643 2.833 2.706", "H 0.878 1.329 0.033", "H 2.173 -1.114 -1.101", "H 1.780 2.500 1.616", "H 3.971 2.007 4.183", "H 3.308 0.934 3.250", "H -0.927 1.637 2.417", "H -1.386 3.113 2.655", "H -1.680 -0.339 2.113", "H 2.240 2.529 3.149"], "intermediate 3": ["O -0.546 1.372 -0.477", "Si -1.935 0.445 -0.138", "O -3.260 1.085 0.654", "O -2.580 0.828 -1.725", "Si -2.612 -0.050 -3.086", "O -1.102 -0.561 -3.524", "Si 0.518 -0.552 -3.418", "O 1.024 -1.665 -2.289", "Si 0.683 -3.261 -1.979", "O -0.418 -3.369 -0.787", "Si -1.752 -2.741 -0.063", "O -1.923 -1.187 -0.479", "O 1.600 3.009 2.473", "O 1.809 1.280 0.420", "P 2.329 -0.149 0.854", "O 2.869 -0.881 -0.437", "O 3.440 -0.039 1.831", "O 1.088 -0.953 1.342", "O 3.121 1.610 3.953", "O -0.776 2.377 2.985", "O -1.148 0.177 1.477", "H -0.584 1.817 -1.336", "H -3.958 1.363 0.044", "H -3.453 -1.262 -2.977", "H -3.114 0.815 -4.177", "H 1.030 0.752 -2.961", "H 1.067 -0.944 -4.730", "H 1.932 -3.893 -1.521", "H 0.155 -3.869 -3.218", "H -1.581 -2.898 1.397", "H -2.928 -3.497 -0.543", "H 0.159 -0.468 1.429", "H 0.602 2.794 2.722", "H 0.850 1.316 0.027", "H 2.190 -1.096 -1.127", "H 1.750 2.508 1.625", "H 3.964 2.032 4.180", "H 3.330 0.951 3.240", "H -0.939 1.581 2.405", "H -1.413 3.048 2.694", "H -1.697 -0.345 2.081", "H 2.213 2.525 3.155"], "saddle 5": ["O -1.965 2.454 -2.108", "Si -0.664 1.592 -1.355", "O 0.285 2.958 -1.083", "O -0.290 0.673 -2.701", "Si -0.825 -0.624 -3.518", "O -1.183 -1.840 -2.472", "Si -0.844 -3.270 -1.770", "O 0.485 -3.122 -0.782", "Si 2.092 -2.795 -1.036", "O 2.257 -1.239 -1.501", "Si 2.172 0.326 -0.998", "O 0.654 0.653 -0.437", "O 1.075 3.550 1.449", "O -1.840 -1.276 0.933", "P -0.749 -1.429 2.054", "O -0.235 -2.920 1.898", "O 0.411 -0.460 1.682", "O -1.243 -1.244 3.444", "O 0.880 1.661 3.131", "O -1.366 1.348 4.301", "O -1.720 1.038 -0.159", "H -1.795 2.732 -3.017", "H -0.119 3.766 -1.434", "H 0.246 -1.062 -4.436", "H -2.069 -0.304 -4.248", "H -1.970 -3.685 -0.922", "H -0.518 -4.262 -2.816", "H 2.773 -3.031 0.250", "H 2.590 -3.651 -2.128", "H 3.106 0.490 0.136", "H 2.521 1.190 -2.134", "H 2.000 3.835 1.395", "H 0.932 2.439 2.443", "H -1.838 -0.368 0.473", "H 0.055 -3.134 0.979", "H 0.451 0.074 0.657", "H -0.010 1.685 3.650", "H 0.808 0.808 2.599", "H -1.340 1.387 5.270", "H -1.411 0.383 4.071", "H -2.620 1.375 -0.284", "H 0.819 3.301 0.522"], "saddle 6": ["O -2.810 1.627 -2.325", "Si -1.285 1.228 -1.619", "O -0.354 1.920 -2.826", "O -1.534 -0.456 -1.665", "Si -1.175 -1.685 -2.687", "O 0.357 -2.215 -2.440", "Si 1.417 -3.175 -1.657", "O 1.912 -2.423 -0.264", "Si 3.106 -1.353 0.179", "O 2.813 0.116 -0.466", "Si 1.828 0.986 -1.465", "O 0.323 0.905 -0.784", "O -0.774 2.816 2.041", "O -1.970 -1.252 0.885", "P -0.721 -1.245 1.857", "O -0.006 -2.658 1.727", "O 0.285 -0.195 1.353", "O -1.196 -1.068 3.254", "O 1.645 1.967 2.328", "O -2.034 1.453 3.790", "O -1.747 1.986 -0.185", "H -3.023 1.168 -3.149", "H -0.852 2.317 -3.554", "H -1.261 -1.211 -4.082", "H -2.112 -2.789 -2.398", "H 0.760 -4.431 -1.251", "H 2.592 -3.379 -2.525", "H 3.100 -1.282 1.648", "H 4.389 -1.852 -0.354", "H 2.339 2.368 -1.478", "H 1.879 0.351 -2.793", "H 0.209 2.559 2.153", "H -1.092 2.473 1.132", "H -1.808 -1.020 -0.068", "H 0.692 -2.677 1.028", "H 0.257 0.311 0.331", "H 1.379 1.036 2.167", "H 1.951 1.999 3.247", "H -1.743 0.511 3.662", "H -1.774 1.689 4.694", "H -2.665 2.295 -0.206", "H -1.293 2.286 2.763"], "intermediate 4": ["O -2.712 1.731 -2.500", "Si -1.303 1.343 -1.627", "O -0.287 2.108 -2.696", "O -1.494 -0.329 -1.634", "Si -1.212 -1.558 -2.685", "O 0.297 -2.153 -2.450", "Si 1.329 -3.174 -1.705", "O 1.897 -2.463 -0.322", "Si 3.105 -1.416 0.125", "O 2.844 0.068 -0.511", "Si 1.898 1.009 -1.469", "O 0.395 1.001 -0.727", "O -0.783 2.732 2.144", "O -1.902 -1.296 0.919", "P -0.639 -1.304 1.896", "O 0.023 -2.754 1.755", "O 0.369 -0.289 1.398", "O -1.149 -1.169 3.293", "O 1.571 1.797 2.532", "O -2.077 1.306 3.802", "O -1.752 2.025 -0.162", "H -3.505 1.228 -2.268", "H -0.713 2.451 -3.496", "H -1.286 -1.055 -4.070", "H -2.197 -2.619 -2.403", "H 0.620 -4.399 -1.293", "H 2.464 -3.429 -2.611", "H 3.121 -1.353 1.592", "H 4.377 -1.926 -0.426", "H 2.457 2.369 -1.467", "H 1.832 0.399 -2.804", "H 0.199 2.455 2.260", "H -1.087 2.439 1.221", "H -1.735 -0.969 0.003", "H 0.709 -2.778 1.050", "H 0.336 0.458 0.159", "H 1.293 0.915 2.175", "H 2.277 2.109 1.944", "H -1.868 1.540 4.720", "H -1.748 0.372 3.678", "H -2.644 2.405 -0.175", "H -1.322 2.172 2.834"], "saddle 7": ["O -2.733 1.690 -2.653", "Si -1.358 1.399 -1.746", "O -0.275 2.203 -2.687", "O -1.302 -0.257 -1.706", "Si -1.038 -1.493 -2.762", "O 0.383 -2.213 -2.402", "Si 1.311 -3.284 -1.594", "O 1.939 -2.552 -0.250", "Si 3.195 -1.530 0.120", "O 2.970 -0.064 -0.558", "Si 2.026 0.959 -1.434", "O 0.593 1.136 -0.625", "O -0.892 2.773 2.087", "O -1.714 -1.241 0.859", "P -0.534 -1.248 1.940", "O 0.106 -2.715 1.875", "O 0.523 -0.256 1.517", "O -1.162 -1.100 3.289", "O 1.488 1.973 2.551", "O -2.206 1.331 3.708", "O -1.773 2.028 -0.268", "H -3.527 1.182 -2.435", "H -0.635 2.544 -3.521", "H -0.952 -0.954 -4.131", "H -2.130 -2.470 -2.593", "H 0.490 -4.413 -1.120", "H 2.419 -3.697 -2.477", "H 3.258 -1.424 1.585", "H 4.431 -2.107 -0.448", "H 2.722 2.257 -1.517", "H 1.814 0.363 -2.765", "H 0.092 2.527 2.278", "H -1.120 2.470 1.154", "H -1.482 -0.889 -0.031", "H 0.788 -2.785 1.169", "H 0.503 0.582 0.218", "H 1.256 1.040 2.300", "H 1.685 1.955 3.500", "H -1.866 0.400 3.579", "H -3.153 1.297 3.500", "H -2.675 2.386 -0.243", "H -1.466 2.198 2.740"]}, "run_times": ["search by a learned potential (OrbMol-v2) plus a model of solvation (42 atoms): 1,381 s on 32 vCPUs (AMD EPYC).", "convergence of saddles, with the descents to their ends, by B3LYP-D4 in C-PCM water, in PySCF, 9 runs (42 atoms): 1,576 to 5,910 s each on 32 vCPUs (AMD EPYC, Intel Xeon).", "relaxation of the lowest candidates by B3LYP-D4 in C-PCM water, in PySCF, 8 runs (42 atoms): 106 to 1,797 s each on 32 vCPUs (AMD EPYC, Intel Xeon).", "vibrations by B3LYP-D4 in C-PCM water, in PySCF, 40 runs (25 to 42 atoms): 623 to 2,250 s each on 32 vCPUs (AMD EPYC, Intel Xeon).", "def2-TZVPD single points in PySCF, in four functionals in SMD water, and in ωB97M-V also in C-PCM and a vacuum, 15 runs (42 atoms): 1,030 to 1,952 s each on 16 vCPUs (AMD EPYC, Intel Xeon).", "search by a learned potential (OrbMol-v2) plus a model of solvation, 3 runs (20 to 25 atoms): 424 to 636 s each on 16 vCPUs (AMD EPYC, Intel Xeon).", "relaxation of the lowest candidates by B3LYP-D4 in C-PCM water, in PySCF, 2 runs (20 to 22 atoms): 182 to 421 s each on 8 vCPUs (AMD EPYC).", "vibrations by B3LYP-D4 in C-PCM water, in PySCF, 2 runs (20 to 22 atoms): 343 to 723 s each on 16 vCPUs (AMD EPYC).", "search by a learned potential (OrbMol-v2) plus a model of solvation (3 atoms): 10 s on 4 vCPUs (AMD EPYC).", "relaxation of the lowest candidates by B3LYP-D4 in C-PCM water, in PySCF (3 atoms): 17 s on 4 vCPUs (AMD EPYC).", "vibrations by B3LYP-D4 in C-PCM water, in PySCF (3 atoms): 7 s on 4 vCPUs (AMD EPYC).", "relaxation of the lowest candidates by B3LYP-D4 in C-PCM water, in PySCF (25 atoms): 478 s on 16 vCPUs (Intel Xeon).", "def2-TZVPD single points in PySCF, in four functionals in SMD water, and in ωB97M-V also in C-PCM and a vacuum, 3 runs (3 to 22 atoms): 18 to 1,274 s each on 4 vCPUs (AMD EPYC, Intel Xeon).", "def2-TZVPD single points in PySCF, in four functionals in SMD water, and in ωB97M-V also in C-PCM and a vacuum (25 atoms): 679 s on 8 vCPUs (AMD EPYC)."]}